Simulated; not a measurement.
{"formula": "RhGeS3", "space_group": "C2/m", "property": "effective masses", "method": {"name": "r²SCAN+rVV10 without spin–orbit coupling or phonons, as the bare bands' conductivity masses, averaged over each edge's carriers at 300 K", "program": "The DFT code and BoltzTraP2 26.3.1", "known_error": "We have no test on the edges of a gap that may lie between d levels, whose masses depend strongly on the functional."}, "notes": ["The layers lie in the ab plane.", "A carrier's mass is the harmonic mean over directions.", "The distance to the next band is the least at one k-point, among the states within 0.1 eV of the edge.", "Coordinates of k are in the reciprocal axes of the conventional cell."], "caution": "Some of these results are doubtful; see the notes after them.", "structure": {"cell": {"a": 11.895, "b": 3.491, "c": 9.657, "beta": 92.79}, "sites": [["Rh", "4i", 0.1132, 0, 0.4483], ["Ge", "4i", 0.4101, 0, 0.2085], ["S", "4i", 0.1407, 0, 0.9246], ["S", "4i", 0.3221, 0, 0.408], ["S", "4i", 0.4121, 0, 0.7151]], "relaxed_in": "r²SCAN+rVV10", "starting_structure": "a calculated one from the Alexandria database"}, "values": {"electron_mass_mₑ": 0.53, "electron_masses_by_direction_mₑ": {"at 3° from the normal to the bc plane": 0.21, "at 3° from c": 2.0, "along b": 2.3}, "electron_mass_within_layers_mₑ": 0.39, "electron_density_of_states_mass_mₑ": 0.88, "effective_density_of_conduction_states_at_300_K_per_cm3": 2.1e+19, "conduction_bottom_at": "Γ", "distance_to_the_next_conduction_band_eV": 0.81, "hole_mass_mₑ": 0.48, "hole_masses_by_direction_mₑ": {"along a": 0.2, "normal to the ab plane": 1.4, "along b": 1.6}, "hole_mass_within_layers_mₑ": 0.36, "hole_density_of_states_mass_mₑ": 0.71, "effective_density_of_valence_states_at_300_K_per_cm3": 1.5e+19, "valence_top_at": "zone-boundary point k = (0, 0, 0.5)", "distance_to_the_next_valence_band_eV": 0.65}, "ground_state": {"method": "r²SCAN+rVV10", "program": "dft", "energy_above_hull_meV_per_atom": 100, "magnetic_order": "none"}, "notes_on_the_results": {"notes": ["The gap of these bands, 0.44 eV, is well under HSE06's with spin–orbit coupling, 1.14, but HSE06 can overstate the gaps of such compounds, so either may be the nearer.", "The remaining notes are on the crystal's structure and ground state.", "In r²SCAN+rVV10, a gap as narrow as this crystal's is often half the real one, or less."]}, "run_times": {"this_property": ["r²SCAN+rVV10 single point with band energies, 5 runs (10 atoms, 108 k-points): from 11 s to 40 s (both of those: bands at 320 k-points) on 16 vCPUs, summing to 95 s.", "BoltzTraP2, band interpolation and Boltzmann transport (10 atoms, 2 bands, 600 irreducible k-points): 8 s on 4 vCPUs (AMD EPYC).", "Together these used 26 vCPU-minutes."]}}